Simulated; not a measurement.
{"formula": "TlFe2Cl8", "space_group": "C2/m", "property": "band gap", "method": {"name": "HSE06, without phonons or spin–orbit coupling, but for the values that name the coupling", "program": "dft", "known_error": "In our tests on 44 magnetic insulators of 3d metals, HSE06 missed the measured gap, mostly an edge of absorption, by 0.7 eV on average, and was usually too wide."}, "notes": ["Whether the gap is direct is judged in the zone of the magnetic cell, which is twice as large as the crystal's primitive cell and folds its bands.", "That is with the moments along c, and is only an estimate, since a magnet's band edges may be other states in the two methods.", "The remaining notes are on the crystal's structure and ground state.", "r²SCAN+U+rVV10 can choose the wrong magnetic order, or give one to a crystal that really has none."], "values": {"band_gap_eV": 1.09, "gap_type": "indirect", "least_direct_gap_eV": 1.14, "band_gap_with_spin_orbit_eV": 1.09, "sizes_of_the_largest_moments_within_atomic_spheres_μB": {"Fe": 3.87, "Tl": 0.25, "Cl": 0.17}}, "structure": {"cell": {"a": 12.76, "b": 7.397, "c": 6.576, "beta": 101.14}, "sites": [["Tl", "2a", 0, 0, 0], ["Fe", "4i", 0.1985, 0, 0.6612], ["Cl", "4i", 0.1781, 0, 0.3167], ["Cl", "4i", 0.369, 0, 0.7732], ["Cl", "8j", 0.1108, 0.2295, 0.7713]], "relaxed_in": "r²SCAN+U+rVV10 (U = 2.5 eV on Fe)", "starting_structure": "a calculated one from the Alexandria database"}, "ground_state": {"method": "r²SCAN+U+rVV10", "program": "dft", "energy_above_hull_meV_per_atom": 87, "band_gap_eV": 0.6, "band_gap_with_spin_orbit_eV": 0.6, "magnetic_order": "antiferromagnetic"}, "notes_on_the_results": {"notes": ["Spin–orbit coupling doesn't change the gap in r²SCAN+U+rVV10 on this structure, and so is taken not to change HSE06's."]}, "run_times": {"this_property": ["HSE06 single point with band energies (22 atoms, 18 k-points, bands at 6 k-points, spin-polarised): 32 s on 32 vCPUs (Intel Xeon).", "PBEsol+U single point (22 atoms, 4 k-points, spin-polarised): 12 s on 4 vCPUs (Intel Xeon).", "HSE06 single point (22 atoms, 18 k-points, spin-polarised): 40 s on 32 vCPUs (Intel Xeon).", "Together these used 39 vCPU-minutes."]}}